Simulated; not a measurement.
{"title": "H₂O(g) + C₂H₅* → OH* + C₂H₆(g), at a surface Al atom on AlN(10-10)", "sort": "exchange with a surface group", "process": "epitaxy on AlN from the vapour, or its doping, pretreatment or contamination", "equation": "H₂O(g) + C₂H₅* → OH* + C₂H₆(g)", "surface": "AlN(10-10): the unreconstructed m-plane. It is clean but for the reacting site. The site is two bonded surface atoms (Al and N), of which the first bears C₂H₅ and the second H. The step takes place at the first of those two atoms. In the equation, * marks a group on the surface.", "molecules": ["water"], "series": [{"series": "exchange with a surface group, as the reaction changes (crystal: AlN; face: (10-10); cover of the other sites: none; other atom's group: H; at a surface Al atom)", "what_changes": "the reaction", "here": "H₂O(g) + C₂H₅* → OH* + C₂H₆(g)"}, {"series": "exchange with a surface group, as the crystal changes (reaction: H₂O(g) + C₂H₅* → OH* + C₂H₆(g); face: (10-10); cover of the other sites: none; other atom's group: H)", "what_changes": "the crystal", "here": "AlN, at a surface Al atom"}, {"series": "exchange with a surface group, as the face changes (reaction: H₂O(g) + C₂H₅* → OH* + C₂H₆(g); crystal: AlN; cover of the other sites: none; other atom's group: H; at a surface Al atom)", "what_changes": "the face", "here": "(10-10)"}], "method": {"slab": "The slab has 6 atomic layers, and was built at the bulk's r²SCAN+rVV10 lattice constants. Its lowest two layers are held, as is the underside's ending of H. The top's reconstruction and cover were chosen, and weren't tested against others. For this record DFT relaxed all but the 48 held atoms of the slab's 120 (Al₄₈C₂H₂₂N₄₈), in a periodic cell of 12.42 by 9.95 Å at 90° (1.23 nm²) that is 25 Å high.", "dft": "Plane-wave PAW DFT in our DFT code, with a cutoff of 540 eV (around which the plane waves fade out), a 2×2 mesh of k-points shifted from Γ by 0.5 and 0.5 of a step, Gaussian smearing of 0.02 eV and a dipole correction. Each gas is one molecule in a box, at the same cutoff. Structures were converged on r²SCAN+rVV10's own forces, to 0.03 eV/Å unless a doubt says otherwise, by our optimiser, in which a learned potential only chooses the next point. Each energy is then a single point with a search for lower electronic states, magnetic ones included. The values in HSE06-D3(BJ), rev-vdW-DF2, RPBE and ωB97M-V are such single points on r²SCAN+rVV10's structures, and not those methods' own minima or saddles. RPBE has no dispersion term, so can put a state that dispersion binds, as it does a large adsorbed molecule, far too high.", "search": "Paths were searched with the potential PET-MAD (PET-MAD-S 1.6, learned from r²SCAN without spin), with D3(BJ) added. From 1 choice of reacting atoms it relaxed 240 poses with the bonds half made, tried to climb from 4 of them to saddles, and drove the bonds from 78 other starts, and found 0 paths. A path, or another reaction altogether, may exist.", "zero_point_terms": "They are harmonic, from the vibrations of 15 atoms at and around the reacting bonds, with all the others held. Each is for r²SCAN+rVV10's own states, and needn't suit a method whose value is between others."}, "known_errors": ["This sort of step hasn't been checked against measurements. Where 17 of our saddles' energies from the gas were set against experiments, mostly for small molecules on silicon and metals, r²SCAN+rVV10 was off by 0.38 eV on average (70% of their mean size), and too low in 16. On the same structures the error was 0.30 eV (55%) in rev-vdW-DF2, 0.28 eV (51%) in RPBE.", "In 94 random steps of this kind, a second search with two to four times the tries found a path more than 0.1 eV lower, or one with no barrier, in 6, where barriers averaged 1.0 eV. Six slower ones hadn't ended, and neither search can find a mechanism that wasn't among its routes.", "On our structures, mostly of non-metals, VASP's single points repeated 133 of r²SCAN+rVV10's barriers to 0.008 eV on average (1% of their mean size), and 159 reaction energies to 0.012 eV (1%). A finer k-mesh moved such values by under 0.01 eV on average (under 1%), and by 0.17 eV at most.", "Energies are electronic ones, extrapolated to no smearing, with no zero-point, thermal or entropy terms and no spin–orbit coupling. They hold for this slab and coverage, and the slab's size wasn't varied for this case."], "reacting_bonds": {"where_the_product's_search_began": "the molecule's H atom bonds to the surface group's C atom, and the rest of the molecule stays on the surface", "bonds_to_form": ["H122–C114"], "bonds_to_break": ["O121–H122", "Al2–C114"], "pairs_that_the_search_drew_together": ["O121–Al2"]}, "outcome": "No path for this step was found, so the barrier is unknown. One search ended thus: “The search with the potential found no path.” The surface after the step is the product that the potential put first, relaxed by DFT. The lowest product found is another.", "values": [{"quantity": "barrier", "definition": "No path was found.", "eV": null}, {"quantity": "reaction energy", "definition": "The energy of the products apart less that of the reactants apart. It's negative where the step releases energy.", "eV": {"r²SCAN+rVV10": -1.3, "HSE06-D3(BJ)": -1.07, "rev-vdW-DF2": -1.28, "RPBE": -1.51, "ωB97M-V": -1.21}, "agreement": "The slab's 4 methods with dispersion agree on the sign, and span 0.23 eV, or 18% of r²SCAN+rVV10's value. RPBE, without dispersion, has the same sign as r²SCAN+rVV10.", "zero_point_term_to_add_eV": {"r²SCAN+rVV10": 0.08}}, {"quantity": "reaction energy to the lowest product found", "definition": "The same equation's energy, to the lowest product found, which DFT relaxed from a like state that this or another case had reached on the same face. This case's series take this value. In it Al2 is bonded to O121, N22, N23 and N6; O121 is bonded to H123 and Al2.", "eV": {"r²SCAN+rVV10": -1.58, "HSE06-D3(BJ)": -1.39, "rev-vdW-DF2": -1.5, "RPBE": -1.75, "ωB97M-V": -1.48}, "agreement": "The slab's 4 methods with dispersion agree on the sign, and span 0.19 eV, or 12% of r²SCAN+rVV10's value. RPBE, without dispersion, has the same sign as r²SCAN+rVV10."}], "states": {"about": "All of these are r²SCAN+rVV10's, unless a key names another method. An atom's number is its place in the cell, and a bonded neighbour is any atom within about 1.3 times the sum of the covalent radii, which at a saddle can be a mere contact. Stiff vibrations are the harmonic ones above 1300 cm⁻¹, of the atoms around the reacting bonds alone. A slab's gap and edges are those of the whole thin slab at its k-points, surface states and underside included, so they aren't the material's own. Those points omit Γ, so they can overstate even the slab's gap, and serve only to compare states. Where a molecule has no bound empty level, its LUMO is a state of its box. The dipole is the whole cell's, and is positive where its positive end is on top.", "in_order": [{"state": "the surface before the step", "is": "a minimum", "lengths_Å": {"Al2–C114": 1.98}, "bonded_neighbours_Å": {"Al2": "N22 1.90, N23 1.90, N6 1.93, C114 1.98", "C114": "H119 1.09, H120 1.10, C115 1.54, Al2 1.98"}, "bader_charges_e": {"Al2": 2.46, "C114": -0.64}, "gap_eV": {"r²SCAN+rVV10": 3.35, "HSE06-D3(BJ)": 4.09}, "band_edges_from_the_vacuum_eV": {"r²SCAN+rVV10": {"highest_filled": -5.61, "lowest_empty": -2.26}, "HSE06-D3(BJ)": {"highest_filled": -6.11, "lowest_empty": -2.03}}, "dipole_e_Å": 1.07}, {"state": "the arriving gas", "is": "a molecule of H₂O", "lengths_Å": {"O121–H122": 0.96}, "stiff_vibrations_per_cm": [1642, 3812, 3915], "bonded_neighbours_Å": {"O121": "H122 0.96, H123 0.96", "H122": "O121 0.96"}, "bader_charges_e": {"O121": -1.14, "H122": 0.57}, "homo_lumo_gap_eV": {"r²SCAN+rVV10": 7.22, "HSE06-D3(BJ)": 7.97}}, {"state": "the surface after the step", "is": "a minimum", "lengths_Å": {"O121–Al2": 1.89}, "stiff_vibrations_per_cm": [3440, 3789], "bonded_neighbours_Å": {"Al2": "N23 1.84, N6 1.90, N22 1.91, O121 1.89", "O121": "H123 0.96, Al2 1.89, Al3 2.11"}, "bader_charges_e": {"Al2": 2.51, "O121": -1.47}, "gap_eV": {"r²SCAN+rVV10": 3.16, "HSE06-D3(BJ)": 3.89}, "band_edges_from_the_vacuum_eV": {"r²SCAN+rVV10": {"highest_filled": -5.38, "lowest_empty": -2.22}, "HSE06-D3(BJ)": {"highest_filled": -5.88, "lowest_empty": -1.99}}, "dipole_e_Å": 1.13, "other_bonds_since_the_reactants": "Al3–O121 formed"}, {"state": "the leaving gas", "is": "a molecule of C₂H₆", "lengths_Å": {"H122–C114": 1.09}, "bonded_neighbours_Å": {"C114": "H122 1.09, H120 1.09, H119 1.09, C115 1.52", "H122": "C114 1.09"}, "bader_charges_e": {"C114": 0.06, "H122": -0.02}, "homo_lumo_gap_eV": {"r²SCAN+rVV10": 8.37, "HSE06-D3(BJ)": 8.77}}]}, "structures": {"about": "Positions in Å of the reacting groups and the atoms that hold them, with the vacuum along +z. The slab is periodic in its plane, so two bonded atoms may be printed a cell apart. The minima and saddles are r²SCAN+rVV10's.", "the surface before the step": "Al2 4.63 2.41 13.85; Al3 7.75 2.58 13.53; N6 4.65 4.34 13.72; N22 3.11 1.87 12.86; N23 6.19 1.88 12.90; C114 4.29 2.00 15.77; C115 2.77 1.90 16.02; H116 2.50 1.73 17.06; H117 2.26 2.84 15.76; H118 2.33 1.05 15.47; H119 4.75 1.05 16.05; H120 4.71 2.77 16.43", "the surface after the step": "Al2 4.83 2.40 13.74; Al3 7.58 2.54 13.74; N6 4.67 4.30 13.74; N22 3.17 1.88 12.96; N23 6.22 1.84 12.68; O121 6.06 2.23 15.16; H123 6.08 1.37 15.61"}, "run_times": ["relaxations with the learned potential PET-MAD and D3(BJ) (120 atoms): 55 s on 8 vCPUs (Intel Xeon).", "search for the step's paths with the learned potential PET-MAD and D3(BJ), 2 runs (123 atoms): 5,627 to 18,366 s each on 16 vCPUs (AMD EPYC).", "search for the lowest product with the learned potential PET-MAD and D3(BJ) (123 atoms): 257 s on 16 vCPUs (Intel Xeon).", "r²SCAN+rVV10 relaxation in our DFT code, with the learned potential PET-MAD choosing the steps, 4 runs (115 to 120 atoms): 59 to 100 s each on 16 vCPUs (AMD EPYC, Intel Xeon).", "r²SCAN+rVV10 single point in our DFT code, with a search for lower electronic states, 4 runs (115 to 120 atoms): 78 to 137 s each on 16 vCPUs (AMD EPYC, AMD EPYC 9755, Intel Xeon 6975P-C).", "r²SCAN+rVV10 relaxation of a molecule in our DFT code, with the learned potential PET-MAD choosing the steps, 2 runs (3 to 8 atoms): 17 to 56 s each on 8 vCPUs (AMD EPYC, Intel Xeon).", "r²SCAN+rVV10 single point of a molecule in our DFT code, with a search for lower electronic states, 2 runs (3 to 8 atoms): 13 to 58 s each on 8 vCPUs (AMD EPYC, Intel Xeon).", "rev-vdW-DF2 single point in our DFT code, with a search for lower electronic states, 3 runs (115 to 120 atoms): 61 to 134 s each on 16 vCPUs (AMD EPYC, AMD EPYC 9755, Intel Xeon).", "RPBE single point in our DFT code, with a search for lower electronic states, 3 runs (115 to 120 atoms): 61 to 114 s each on 16 vCPUs (AMD EPYC 9755, Intel Xeon).", "HSE06-D3(BJ) single point in our DFT code, with a search for lower electronic states, 3 runs (115 to 120 atoms): 18 to 21 s each on one H100.", "ωB97M-V single point in our DFT code, with a search for lower electronic states, 3 runs (115 to 120 atoms): 48 to 60 s each on one H100.", "rev-vdW-DF2 single point of a molecule in our DFT code, with a search for lower electronic states, 2 runs (3 to 8 atoms): 9 to 18 s each on 8 vCPUs (AMD EPYC).", "RPBE single point of a molecule in our DFT code, with a search for lower electronic states, 2 runs (3 to 8 atoms): 5 to 8 s each on 8 vCPUs (AMD EPYC, AMD EPYC 9755).", "HSE06-D3(BJ) single point of a molecule in our DFT code, with a search for lower electronic states, 2 runs (3 to 8 atoms): 10 to 19 s each on 8 vCPUs (AMD EPYC).", "ωB97M-V single point of a molecule in our DFT code, with a search for lower electronic states, 2 runs (3 to 8 atoms): 30 to 50 s each on 8 vCPUs (AMD EPYC).", "r²SCAN+rVV10 force constants by finite differences in our DFT code, 2 runs (115 to 120 atoms): 687 to 1,168 s each on 16 vCPUs (AMD EPYC 9755, Intel Xeon).", "r²SCAN+rVV10 force constants by finite differences in our DFT code, 2 runs (3 to 8 atoms): 33 to 120 s each on 8 vCPUs (AMD EPYC)."]}